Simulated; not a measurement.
{"formula": "C10H18MnN4O10", "space_group": "C2/m", "property": "magnetic ground state among collinear orders", "method": {"name": "r²SCAN+U+rVV10 (U = 1.7 eV on Mn)", "program": "dft", "known_error": "On oxides and halides with a U in our tests, it told rightly whether a magnet has a net moment or is an antiferromagnet in 158 of 184, missed measured ordered moments by 0.3 μB on average, and gave an order to 10 of 11 that really have none. Its competing phases and elements may have used any of our builds. Put on one zero, their energies agreed within 0.13 meV per atom in nine of ten, but about one magnetic run in fifty ended in another state."}, "notes": ["The moments are spins alone, and a site's is that within a sphere whose radius is about 0.4 of its atom's shortest bond.", "In our tests on oxides of divalent Mn or Ni, the gap in r²SCAN with a U was mostly too narrow, by up to 1.8 eV."], "caution": "Some of these results are doubtful; see the notes after them.", "values": {"magnetic_order": "ferromagnetic", "kind_of_order_is_decided_in_this_method": false, "net_moment_μB_per_formula_unit": 5.0, "magnetisation_T": 0.15, "site_moments_μB": {"Mn": 4.29}, "list_of_orders": [{"order": "spins opposed in all of the Mn–Mn pairs at 6.18 Å, all at 6.49 Å and half at 10.03 Å", "energy_meV_per_magnetic_atom": -0.2}, {"order": "spins opposed in all of the Mn–Mn pairs at 6.18 Å, none at 6.49 Å and all at 10.03 Å", "energy_meV_per_magnetic_atom": -0.1}, {"order": "spins opposed in all of the Mn–Mn pairs at 6.18 Å, none at 6.49 Å and none at 10.03 Å", "energy_meV_per_magnetic_atom": -0.1}, {"order": "spins opposed in none of the Mn–Mn pairs at 6.18 Å, all at 6.49 Å and half at 10.03 Å", "energy_meV_per_magnetic_atom": -0.1}, {"order": "parallel spins", "energy_meV_per_magnetic_atom": 0}]}, "structure": {"cell": {"a": 18.991, "b": 6.489, "c": 6.176, "beta": 98.78}, "sites": [["N", "4i", 0.1081, 0, 0.8949], ["N", "4i", 0.1661, 0, 0.0465], ["H", "4i", 0.0638, 0, 0.57], ["H", "4i", 0.1808, 0, 0.432], ["H", "4i", 0.2742, 0, 0.1137], ["H", "4i", 0.3883, 0, 0.3748], ["H", "4i", 0.3959, 0, 0.1245], ["H", "8j", 0.0087, 0.3246, 0.7253], ["H", "8j", 0.0701, 0.3259, 0.2251], ["Mn", "2a", 0, 0, 0], ["C", "4i", 0.1133, 0, 0.6826], ["C", "4i", 0.1785, 0, 0.6064], ["C", "4i", 0.2296, 0, 0.9813], ["C", "4i", 0.2391, 0, 0.7611], ["C", "4i", 0.3119, 0, 0.6928], ["O", "4i", 0.3148, 0, 0.493], ["O", "4i", 0.3657, 0, 0.8438], ["O", "4i", 0.4237, 0, 0.2721], ["O", "8j", 0.0313, 0.234, 0.2519]], "relaxed_in": "r²SCAN+U+rVV10 (U = 1.7 eV on Mn)", "starting_structure": "a measured one from the Crystallography Open Database"}, "ground_state": {"method": "r²SCAN+U+rVV10", "program": "dft", "energy_above_hull_meV_per_atom": 186}, "notes_on_the_results": {"notes": ["By their coarse meshes of k-points, the list's energies can be several meV off.", "The lowest orders that were compared lie within 1 meV per magnetic atom of each other, so in this method the crystal would order only below about 10 K, if at all, unless other pairs of spins couple more strongly.", "In a separate calculation of its elastic constants at 0 K, a strain lowered the structure's energy, so it came out mechanically unstable. These values are for it undistorted.", "Its volume ends 6% smaller than in the measured structure from which it began. The calculation leaves out thermal and zero-point expansion.", "The magnetic order is undecided, since the lowest states are too close to rank with confidence. One of them has opposed spins and no net moment, and the values are for another.", "No state is clearly lower than this one, of those found from six collinear starts. The list's distances and energies, per Mn, are from rougher runs with fewer k-points, on the structure relaxed from parallel spins. With the full k-points, and relaxed only where that promised a gain, the best other state lies 0.2 meV per Mn lower. That is so slight that parallel spins are shown by convention. The gap depends on the order: in r²SCAN+U+rVV10 and on the same k-points, another state, with opposed spins and no net moment, has a gap that is 0.06 eV wider. The list leaves out further states, from 0.0 up."]}}